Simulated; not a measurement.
{"material": "amorphous Ge₂₈Se₅₃S₁₉", "family": "infrared chalcogenide glasses", "design": {"base": "Se", "second": "Ge", "second_percent": 28, "third": "S", "third_percent": 19, "fourth": null, "fourth_percent": 0}, "nominal_atomic_percent": {"Ge": 28.0, "S": 19.0, "Se": 53.0}, "method": "One cell of this glass, which learned potentials quenched from the melt and DFT then relaxed. One cell's values scatter about the glass's. The melts were cooled under a load, which was chosen to bring six trial glasses near their measured densities. So fast a quench leaves more disorder than a real glass has, and the composition may really crystallise or unmix. VASP then calculated the cells in r²SCAN+rVV10 at one k-point, without spin. A cell counts as relaxed if no force is over 0.15 eV/Å. A learned potential proposes how the ions follow a strain or a field, and directions in which it slides are pinned. That can leave one cell's modulus a fifth too high. The moduli are Voigt's averages, an upper bound. Neighbours are counted within 0.4 Å of the sum of their covalent radii but not across four-membered rings, and their means are over the atoms. The mean bond length averages each kind of bond's median. The formation energy is from the elements' crystals and molecules, whose runs had their own cutoff and k-meshes, with no correction. The electrons' responses are plain r²SCAN's. The spectrum is of independent electrons on a finer mesh, with the empty bands raised by HSE06's shift. Tauc's line is fitted where α is 100,000 to 400,000 per cm. The index is at 1550 nm, from that spectrum alone. The index leaves out the defects' absorption, below the Tauc gap or under 0.25 eV in r²SCAN. A nearly gapless cell's index can be a fifth from the others'.", "check_against_measurements": {"summary": "Against measurements on chalcogenide films and glasses, this method's mean error, and its root-mean-square error in a change, were: density 3% low and 4% (32 cases, and 1 with no value); Young's modulus 14% low and 20% (32 cases); index 7% high and 11% (18 cases); dielectric constant κ 4% high and 24% (8 cases, and 2 with no value); Tauc gap 22% low and 29% (27 cases). Over amorphous materials of all sorts, they were 1% high and 2% for 50 bond lengths, and 1% high and 13% for 53 coordination numbers. Between like materials the Tauc gap did no better than predicting no change. There were too few cases to judge dielectric constant κ. No formation energy or thermal conductivity was compared.", "properties": {"density": {"bar": "met", "least_change_taken_as_resolved": "10%"}, "Young's modulus": {"bar": "missed, with an error in a change of 20%, against a bar of 13% and 44% for predicting no change", "least_change_taken_as_resolved": "22%"}, "refractive index": {"bar": "missed, with an error in a change of 11%, against a bar of 3.5% and 22% for predicting no change", "least_change_taken_as_resolved": "13%"}, "mean bond length": {"bar": "missed, with an error in a change of 2.7% among films, against a bar of 2% and 22% for predicting no change", "least_change_taken_as_resolved": "4%"}, "mean coordination number": {"bar": "missed, with an error in a change of 13% (15% among films), against a bar of 10% and 69% for predicting no change", "least_change_taken_as_resolved": "17%"}}, "failed": {"Tauc gap, between like materials": "an error in a change of 29%, against a bar of 9% and 24% for predicting no change"}}, "atoms_in_the_cell": {"Ge": 28, "S": 19, "Se": 53}, "density_g_per_cm3": 3.879, "youngs_modulus_gpa": 15.912, "mean_coordination": 2.56, "mean_bond_length_angstrom": 2.335, "formation_energy_ev_per_atom": -0.181, "static_dielectric_constant": 7.743, "refractive_index": 2.371, "tauc_gap_ev": 1.743, "bulk_modulus_gpa": 12.014, "shear_modulus_gpa": 6.219, "electronic_dielectric_constant": 5.658, "hse06_gap_between_levels_at_gamma_ev": 1.671, "failures": [], "structure_from_the_learned_potential": {"cubic_cell_side_angstrom": 14.272, "positions_angstrom": {"Ge": [[6.498, 8.627, 3.725], [2.718, 4.646, 7.087], [8.826, 1.941, 11.204], [0.91, 5.527, 12.953], [6.68, 2.407, 13.969], [8.24, 10.316, 1.032], [13.862, 13.845, 14.067], [10.44, 13.563, 3.978], [6.856, 4.978, 3.691], [11.641, 11.247, 6.769], [3.49, 12.419, 7.147], [13.323, 7.007, 10.425], [7.879, 8.766, 8.885], [5.415, 2.303, 4.009], [4.833, 9.248, 0.271], [5.957, 13.944, 9.547], [3.569, 9.602, 5.383], [5.556, 2.381, 7.586], [5.617, 9.539, 10.825], [0.095, 13.769, 7.491], [10.09, 7.997, 6.237], [13.634, 12.957, 10.812], [14.18, 5.585, 1.941], [12.25, 3.674, 11.932], [12.445, 0.791, 2.52], [12.368, 5.595, 4.419], [0.194, 3.083, 6.481], [12.871, 9.826, 9.713]], "S": [[12.942, 14.242, 9.112], [13.862, 6.722, 0.047], [9.658, 12.016, 0.813], [10.587, 6.34, 12.916], [2.875, 10.283, 7.374], [11.109, 10.964, 8.921], [0.617, 14.259, 12.122], [13.921, 0.983, 5.915], [4.897, 1.616, 9.553], [11.769, 9.329, 5.607], [7.419, 3.045, 4.767], [12.4, 12.908, 3.18], [13.412, 8.068, 8.455], [3.258, 11.452, 2.074], [9.426, 7.38, 9.654], [5.567, 10.344, 4.847], [0.251, 1.592, 2.626], [8.437, 9.436, 6.812], [12.484, 4.274, 2.605]], "Se": [[1.353, 3.375, 8.546], [13.179, 11.578, 13.894], [4.285, 1.346, 5.86], [10.14, 6.457, 4.388], [3.997, 11.288, 10.955], [8.255, 5.103, 1.763], [14.049, 7.132, 3.736], [9.903, 12.757, 6.142], [9.82, 6.246, 7.802], [3.062, 7.359, 5.048], [4.583, 1.563, 0.48], [2.041, 11.025, 3.949], [11.919, 0.896, 0.217], [2.113, 6.94, 7.204], [0.568, 11.087, 10.068], [2.934, 5.378, 14.169], [5.203, 7.958, 12.596], [2.942, 13.069, 4.857], [8.576, 9.614, 3.264], [13.937, 11.71, 6.401], [5.479, 12.982, 11.657], [10.61, 7.637, 0.415], [8.54, 8.498, 13.872], [6.061, 4.057, 12.384], [8.319, 0.456, 9.222], [12.488, 4.42, 6.483], [4.652, 4.347, 3.107], [0.229, 3.269, 12.544], [1.851, 3.888, 4.997], [5.065, 4.678, 7.549], [1.342, 6.769, 11.018], [5.068, 7.693, 2.081], [12.274, 8.719, 11.697], [5.598, 8.087, 8.95], [8.273, 2.79, 1.416], [10.775, 4.273, 13.691], [5.297, 0.504, 2.425], [6.13, 11.223, 0.445], [1.194, 14.167, 1.567], [7.959, 4.123, 10.963], [7.802, 10.45, 10.554], [1.768, 4.131, 1.522], [11.777, 12.202, 12.112], [5.831, 12.532, 7.643], [6.872, 6.806, 5.208], [7.842, 0.608, 12.875], [7.933, 1.922, 7.36], [2.269, 13.919, 8.48], [11.174, 1.722, 10.962], [8.712, 13.362, 2.292], [2.599, 10.167, 0.425], [10.809, 1.66, 3.959], [12.105, 5.023, 10.007]]}}, "structure_relaxed_by_dft": {"cubic_cell_side_angstrom": 14.298, "positions_angstrom": {"Ge": [[6.373, 8.64, 3.623], [2.75, 4.693, 7.296], [8.817, 1.959, 11.213], [0.891, 5.43, 12.986], [6.743, 2.41, 14.047], [8.167, 10.382, 1.009], [14.006, 13.796, 14.25], [10.395, 13.603, 4.043], [6.829, 5.045, 3.694], [11.748, 11.348, 6.78], [3.457, 12.498, 6.855], [13.363, 7.06, 10.458], [7.887, 8.883, 8.783], [5.468, 2.327, 4.123], [4.857, 9.213, 0.161], [5.971, 13.974, 9.505], [3.292, 9.665, 5.068], [5.66, 2.52, 7.666], [5.646, 9.646, 10.731], [0.156, 13.843, 7.567], [10.165, 8.084, 6.218], [13.846, 12.946, 10.941], [14.22, 5.47, 1.963], [12.181, 3.726, 11.992], [12.493, 0.777, 2.622], [12.431, 5.591, 4.479], [0.207, 3.139, 6.646], [12.937, 9.89, 9.722]], "S": [[13.124, 14.288, 9.301], [13.884, 6.625, 0.079], [9.549, 12.146, 0.856], [10.679, 6.46, 12.925], [2.862, 10.347, 7.152], [11.189, 11.049, 8.932], [0.844, 14.136, 12.332], [13.696, 1.112, 6.17], [4.971, 1.645, 9.607], [11.863, 9.414, 5.617], [7.488, 3.174, 4.791], [12.323, 12.9, 3.206], [13.462, 8.105, 8.479], [2.459, 11.123, 1.765], [9.397, 7.482, 9.629], [5.306, 10.422, 4.424], [0.314, 1.456, 2.871], [8.475, 9.506, 6.7], [12.498, 4.212, 2.69]], "Se": [[1.322, 3.44, 8.728], [13.214, 11.561, 14.038], [4.502, 1.308, 6.002], [10.221, 6.499, 4.386], [4.053, 11.412, 10.949], [8.149, 5.188, 1.698], [14.16, 7.033, 3.749], [9.936, 12.806, 6.226], [9.854, 6.351, 7.797], [3.189, 7.285, 5.237], [4.641, 1.621, 0.55], [1.56, 9.932, 3.386], [12.117, 0.92, 0.274], [2.221, 7.0, 7.386], [0.66, 11.082, 10.024], [2.908, 5.172, 14.202], [5.384, 8.008, 12.467], [3.182, 13.041, 4.682], [8.511, 9.566, 3.184], [14.001, 11.864, 6.33], [5.587, 13.019, 11.667], [10.624, 7.789, 0.381], [8.604, 8.681, 13.75], [6.072, 4.036, 12.454], [8.377, 0.466, 9.229], [12.567, 4.552, 6.598], [4.624, 4.34, 3.193], [0.131, 3.216, 12.514], [1.932, 3.872, 5.196], [5.069, 4.801, 7.848], [1.341, 6.727, 11.073], [5.123, 7.58, 1.9], [12.342, 8.794, 11.73], [5.608, 8.232, 8.814], [8.331, 2.873, 1.459], [10.721, 4.375, 13.743], [5.266, 0.542, 2.516], [6.011, 11.243, 0.522], [1.163, 13.972, 1.887], [7.967, 4.155, 11.055], [7.817, 10.602, 10.435], [1.688, 3.911, 1.495], [11.933, 12.236, 12.191], [5.801, 12.545, 7.662], [6.893, 6.885, 5.162], [7.937, 0.634, 12.942], [8.06, 2.047, 7.475], [2.348, 13.945, 8.411], [11.164, 1.818, 10.93], [8.608, 13.403, 2.397], [2.567, 9.814, 14.295], [10.788, 1.679, 3.971], [12.035, 5.137, 10.105]]}}, "run_times": ["melt and quench on a learned NEP in LAMMPS, and an anneal on PET-MAD-S 1.6, 6 runs (100 atoms): 945 to 1,337 s each on 4 vCPUs (AMD EPYC).", "r²SCAN+rVV10 relaxation in VASP, 6 runs (100 atoms): 369 to 2,023 s each on 16 vCPUs (AMD EPYC, Intel Xeon).", "r²SCAN response to a field in VASP, 4 runs (100 atoms): 1,063 to 2,939 s each on 16 vCPUs (AMD EPYC, Intel Xeon).", "r²SCAN+rVV10 force constants in VASP, 4 runs (100 atoms): 485 to 944 s each on 16 vCPUs (AMD EPYC, Intel Xeon).", "r²SCAN+rVV10 elastic constants in VASP, 6 runs (100 atoms): 754 to 1,722 s each on 16 vCPUs (AMD EPYC, Intel Xeon).", "HSE06 levels in VASP, 4 runs (100 atoms): 149 to 289 s each on 16 vCPUs (AMD EPYC, Intel Xeon).", "r²SCAN optical spectrum in VASP, 4 runs (100 atoms): 413 to 881 s each on 16 vCPUs (AMD EPYC, Intel Xeon)."]}